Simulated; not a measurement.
{"formula": "Na5V7O14", "space_group": "P1", "property": "relaxed structure and formation energy", "method": {"name": "r²SCAN+U (U = 1 eV on V)", "program": "dft", "known_error": "On oxides and halides with a U in our tests, it missed measured formation enthalpies by 0.03 eV per atom and volumes by 1% on average. Its competing phases and elements may have used any of our builds. Put on one zero, their energies agreed within 0.13 meV per atom in nine of ten, but about one magnetic run in fifty ended in another state."}, "notes": ["A learned potential took the relaxation's first steps, and DFT finished it. No distortion of lower symmetry was looked for, except any that an order of spins or orbitals brings, so the crystal may be unstable against one.", "The hull is built from a list of measured and predicted phases of these elements, in the same method. Most of those were relaxed by a learned potential and then loosely by DFT, which in a few left the potential's cell as it was.", "The energies of the metals with a U, and of O₂, F₂ and Cl₂, each have a shift that is fitted to measured formation enthalpies.", "A label such as Na1 counts that element's sites, in the structure's order.", "The formation energy is relative to bcc Na, V's fitted energy and O₂'s fitted energy.", "In our tests on oxides, the gap in r²SCAN with a U missed measured ones by 0.5 eV on average, and was about as often too wide as too narrow.", "r²SCAN+U can choose the wrong magnetic order, or give one to a crystal that really has none.", "With a U, an order of the d orbitals can distort a crystal far more than it really does."], "caution": "Some of these results are doubtful; see the notes after them.", "values": {"formation_energy_eV_per_atom": -2.38, "energy_above_hull_meV_per_atom": 17, "band_gap_eV": 0.54, "gap_is_direct": true, "least_direct_gap_eV": 0.54, "density_g_per_cm3": 3.99, "volume_Å3_per_atom": 11.14, "magnetic_order": "ferromagnetic", "kind_of_order_is_decided_in_this_method": false, "net_moment_μB_per_formula_unit": 12.0, "dimensions_of_bonding": 3, "is_polar": true, "nearest_neighbours_Å": {"V–O": 1.85, "Na–O": 2.32}, "neighbours": {"Na1 and Na3": "6 O at 2.32 to 2.47 Å [NaO₆ octahedron, angles 73 to 109°]", "Na2, Na4 and Na5": "6 O at 2.33 to 2.42 Å [NaO₆ octahedron, angles 73 to 110°]", "V1, V3, V4, V5 and V6": "6 O at 1.96 to 2.10 Å [VO₆ octahedron, angles 81 to 100°]", "V2 and V7": "6 O at 1.85 to 2.07 Å [VO₆ octahedron, uneven bonds, angles 83 to 98°]", "O1, O2, O3, O5, O6, O7, O8, O9, O10, O11 and O14": "3 V at 1.87 to 2.10 Å and 2 Na at 2.32 to 2.47 Å", "O4 and O13": "3 V at 1.99 to 2.09 Å and 3 Na at 2.37 to 2.45 Å", "O12": "3 V (1 at 1.85 and 2 at 2.10 Å) and 2 Na at 2.33 and 2.36 Å"}, "shortest_distances_of_other_pairs_Å": {"V–V": 2.87, "Na–Na": 2.87, "Na–V": 3.14}, "lowest_mixture_of_other_formulas": [{"formula": "NaV2O4", "space_group": "Pnma", "share_of_atoms": 0.538, "formation_energy_eV_per_atom": -2.44, "structure_is_from": "the Materials Project"}, {"formula": "NaVO2", "space_group": "R-3m", "share_of_atoms": 0.462, "formation_energy_eV_per_atom": -2.346, "structure_is_from": "the Materials Project"}], "energy_above_that_mixture_meV_per_atom": 17}, "structure": {"cell": {"a": 5.188, "b": 7.021, "c": 8.147, "alpha": 92.59, "beta": 100.5, "gamma": 95.83}, "sites": [["Na", "1a", 0, 0, 0], ["Na", "1a", 0.143, 0.3088, 0.3064], ["Na", "1a", 0.2917, 0.5875, 0.5855], ["Na", "1a", 0.5675, 0.1548, 0.1521], ["Na", "1a", 0.8459, 0.7193, 0.7183], ["V", "1a", 0.0713, 0.1526, 0.6526], ["V", "1a", 0.2099, 0.4459, 0.9394], ["V", "1a", 0.3611, 0.7245, 0.2191], ["V", "1a", 0.4987, 0.0123, 0.5102], ["V", "1a", 0.64, 0.2936, 0.7952], ["V", "1a", 0.7783, 0.5796, 0.0812], ["V", "1a", 0.9228, 0.872, 0.3714], ["O", "1a", 0.0345, 0.6284, 0.3048], ["O", "1a", 0.104, 0.6852, 0.9866], ["O", "1a", 0.1628, 0.8945, 0.5888], ["O", "1a", 0.2525, 0.9823, 0.2831], ["O", "1a", 0.3128, 0.198, 0.8867], ["O", "1a", 0.386, 0.2632, 0.5709], ["O", "1a", 0.4451, 0.4671, 0.162], ["O", "1a", 0.5362, 0.5481, 0.8596], ["O", "1a", 0.6089, 0.7607, 0.451], ["O", "1a", 0.6828, 0.8366, 0.1446], ["O", "1a", 0.7477, 0.0424, 0.7301], ["O", "1a", 0.8311, 0.1151, 0.4138], ["O", "1a", 0.8933, 0.3255, 0.0277], ["O", "1a", 0.9706, 0.408, 0.7181]], "relaxed_in": "r²SCAN+U (U = 1 eV on V)", "before_relaxation": {"source": "a calculated one from the Materials Project", "space_group": "P-1", "cell": {"a": 5.201, "b": 7.267, "c": 8.392, "alpha": 90.6, "beta": 102.66, "gamma": 98.17}, "sites": [["Na", "1a", 0, 0, 0], ["Na", "2i", 0.2852, 0.5675, 0.5679], ["Na", "2i", 0.4222, 0.8451, 0.8484], ["V", "1f", 0.5, 0, 0.5], ["V", "2i", 0.076, 0.1408, 0.6463], ["V", "2i", 0.2143, 0.4267, 0.9313], ["V", "2i", 0.353, 0.7128, 0.2122], ["O", "2i", 0.0171, 0.6042, 0.2935], ["O", "2i", 0.1054, 0.6797, 0.9883], ["O", "2i", 0.1975, 0.8904, 0.5773], ["O", "2i", 0.2566, 0.9657, 0.2746], ["O", "2i", 0.3207, 0.1691, 0.8743], ["O", "2i", 0.4022, 0.2518, 0.5629], ["O", "2i", 0.4679, 0.4608, 0.1495]]}}, "notes_on_the_results": {"notes": ["The crystal's relaxation began in space group P-1 with 26 atoms in the primitive cell, and didn't keep that symmetry.", "Through their 6 O, Na1, Na2 and Na4 each share edges with 4 Na and 6 V, and corners with 6 V. Through their 6 O, Na3 and Na5 each share edges with 3 Na and 6 V, and corners with 6 V. Through its 6 O, each V shares edges with 4 to 5 Na and 6 V, and corners with 3 to 5 Na.", "No other structure of this formula was found to lie lower.", "The magnetic order is undecided, since the lowest states are too close to rank with confidence.", "The gap depends on the order: in r²SCAN+U and on the same k-points, another state, with opposed spins and no net moment, has a gap that is 0.18 eV wider.", "Occupations of the d shells' natural orbitals, out of 1 for each spin, with U = 1 eV on V: V1, majority 0.97, 0.90, 0.30, 0.24, 0.18 and minority 0.24, 0.21, 0.11, 0.08 × 2; V5, majority 0.98, 0.92, 0.28, 0.24, 0.18 and minority 0.23, 0.21, 0.10, 0.09, 0.08; V4, majority 0.98, 0.90, 0.30, 0.24, 0.18 and minority 0.24, 0.21, 0.11, 0.09, 0.08; V6, majority 0.98, 0.90, 0.29, 0.24, 0.18 and minority 0.24, 0.21, 0.11, 0.09, 0.08. Other sites are left out.", "The electrons with a U may settle in several states, and this is the lowest that a search found in this cell. The orbitals with a U have less symmetry than the starting structure, and the atoms were free to follow.", "The band gap is direct, at the zone-boundary point k = (0, 0.5, 0). Both edges of the gap belong to the majority spin. The valence bands are as high at a point near k = (−0.19, 0.39, 0.21), to within 0.01 eV. The conduction bands are as low at the zone-boundary point k = (0, 0, 0.5), to within 0.01 eV. Here k is in the reciprocal axes of the conventional cell."]}, "run_times": {"relaxation_and_ground_state": ["The learned potential PET-OMat, first guess at the structure, which DFT may not use (26 atoms): 10 s on 4 vCPUs (Intel Xeon).", "r²SCAN+U single point, 24 runs (spin-polarised): from 24 s (26 atoms, 20 k-points, light settings) to 6.6 min (52 atoms, 24 k-points, light settings) on 4 vCPUs, summing to 66 min.", "r²SCAN+U single point, 6 runs (spin-polarised): from 4 s (26 atoms, 40 k-points) to 12 s (52 atoms, 80 k-points) on one H100 GPU, summing to 46 s.", "r²SCAN+U single point, 15 runs: from 9 s (26 atoms, 45 k-points, light settings) to 2.1 min (52 atoms, 3×3×3 k-mesh, spin-polarised, light settings) on 16 vCPUs, summing to 12 min.", "r²SCAN+U search for the lowest filling of the orbitals, 3 runs (26 atoms, 12 k-points, spin-polarised, light settings): 79 s to 10 min each on 4 vCPUs (Intel Xeon), summing to 17 min.", "r²SCAN+U relaxation, 6 runs (spin-polarised): from 50 s (26 atoms, 60 k-points, 7 steps) to 15 min (26 atoms, 144 k-points, 34 steps) on 16 vCPUs, summing to 40 min.", "r²SCAN+U relaxation, 6 runs (spin-polarised): from 4 s (26 atoms, 60 k-points, 2 steps) to 20 s (52 atoms, 36 k-points, 10 steps) on one H100 GPU, summing to 74 s.", "r²SCAN+U single point, 4 runs (spin-polarised, light settings): from 53 s (26 atoms, 45 k-points) to 4.9 min (52 atoms, 24 k-points) on 16 vCPUs (AMD EPYC), summing to 9.5 min.", "r²SCAN+U single point, 11 runs (spin-polarised, light settings): from 3.6 min (26 atoms, 45 k-points) to 26 min (52 atoms, 24 k-points) on 4 vCPUs, summing to 1.9 h.", "r²SCAN+U single point, 3 runs (spin-polarised): from 14 s (52 atoms, 3×3×3 k-mesh, light settings) to 46 s (52 atoms, 80 k-points) on one H100 GPU, summing to 87 s.", "r²SCAN+U single point with band energies, 2 runs (26 atoms, 160 k-points, spin-polarised): 6 s (bands at 48 k-points) and 8 s (bands at 259 k-points) on one H100 GPU.", "Together these used 30 vCPU-hours and 3.7 min of an H100."]}}